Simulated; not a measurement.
{"formula": "Bi2Ti4O11", "space_group": "C2/m", "property": "vacancy", "of": {"defect": "Bi vacancy", "charge": 0}, "method": {"name": "r²SCAN supercell, relaxed in a fixed cell", "program": "dft", "known_error": "In 25 pure metals the vacancy's energy was 0.3 eV from the measured one on average and up to 1.1 eV off, and five vacancies other than O's in compounds with a gap were 0.2 to 1.1 eV too low; no alloy or metallic compound was checked, and of magnetic compounds only two oxides, whose O vacancies were 0.3 and 0.9 eV too high."}, "notes": ["It is in a supercell of 85 atoms that repeats every 10.2 Å.", "In the compound the chemical potential of Bi is at most its element's, and wherever it is lower, the vacancy costs less by as much.", "Only the neutral defect was calculated, though in a crystal with a gap a charged one may cost less.", "The values leave out spin–orbit coupling."], "structure": {"cell": {"a": 14.724, "b": 3.777, "c": 10.165, "beta": 132.8}, "sites": [["Bi", "4i", 0.3897, 0, 0.1401], ["Ti", "4i", 0.1191, 0, 0.5331], ["Ti", "4i", 0.1618, 0, 0.2184], ["O", "2a", 0, 0, 0], ["O", "4i", 0.0633, 0, 0.6684], ["O", "4i", 0.1254, 0, 0.3551], ["O", "4i", 0.2094, 0, 0.0501], ["O", "4i", 0.2995, 0, 0.7601], ["O", "4i", 0.3547, 0, 0.4291]], "relaxed_in": "r²SCAN", "starting_structure": "a calculated one from the Materials Project"}, "values": {"formation_energy_with_its_atom_put_in_its_element_eV": 5.73, "the_same_with_no_atom_moved_eV": 8.64, "element_as": "rhombohedral Bi (space group R-3m)", "change_of_net_moment_muB": 1.0}, "ground_state": {"method": "r²SCAN", "program": "dft", "energy_above_hull_meV_per_atom": 0, "magnetic_order": "none"}, "notes_on_the_results": {"notes": ["Relaxing moves the nearest atoms: 5 O by between 0.86 Å inwards and 0.32 Å outwards. That counts only the distance from the site, and the whole move is up to 1.48 Å. The distances that shorten by 0.4 Å or more, to under 3.6 Å, are 1 O–O from 2.77 to 1.33 Å, 1 Bi–Ti from 3.99 to 3.45 Å, 1 Bi–O from 3.17 to 2.43 Å, 1 Bi–O from 3.37 to 2.72 Å, 1 O–Ti from 4.65 to 3.36 Å, 1 Bi–O from 4.34 to 3.45 Å and 3 more, which may include new bonds. One further Bi atom moves by 0.6 Å.", "The crystal's gap in r²SCAN is 2.50 eV, and the vacancy leaves 1.0 electrons in it, about 0.7 eV above the valence band, and 1.0 empty states in it, about 2.2 eV above the valence band. Further filled levels lie up to about 0.3 eV above the valence band.", "The vacancy is set against the supercell relaxed without it, which lies 0.12 eV under the undistorted crystal. One Bi lies 7.6 Å away, about as far as the supercell reaches, yet its bond to one O, which is 5.9 Å from the defect, goes from 2.68 to 2.81 Å. So the distortion may be that of the defect and its copies together, and a lone one's may differ. A learned potential (PET-OMat) gave DFT its first guess. It also pushed the atoms around this vacancy to look for other minima, and the lowest that it reached in that way led DFT to the form that counts. Such a search can miss a still lower one. Four further starting structures for DFT had a new bond between two of the vacancy's anions. Those gave no clearly lower form. Also relaxed: the same site from a starting structure with bonded anions, 0.55 eV higher (its largest move is O's 0.98 Å and its shortest new contact is O–O at 1.31 Å); the same site from a starting structure with bonded anions, 0.91 eV higher (its largest move is O's 1.31 Å and its shortest new contact is O–O at 1.31 Å); the same site from its first guess, 1.36 eV higher (its largest move is O's 0.40 Å); the same site from a starting structure with bonded anions, 1.61 eV higher.", "The remaining notes are on the crystal's structure and ground state.", "Without spin–orbit coupling, a wide gap in r²SCAN of an oxide of Bi is typically within about 10% of the measured edge of absorption."]}, "run_times": {"this_property": ["The learned potential PET-OMat, relaxations of a supercell with a vacancy (84 atoms, 1 defect position): 73 s on 16 vCPUs (AMD EPYC).", "r²SCAN relaxation in a fixed cell, 15 runs (6 k-points): from 49 s (84 atoms, 9 steps) to 2.3 min (84 atoms, spin-polarised, 9 steps) on 16 vCPUs (AMD EPYC), summing to 22 min.", "r²SCAN single point, 17 runs: from 42 s (84 atoms, 6 k-points, spin-polarised) to 2.1 min (84 atoms, 16 k-points, spin-polarised) on 16 vCPUs (AMD EPYC), summing to 16 min.", "r²SCAN single point, 2 runs (17 atoms): 7 s (30 k-points) and 21 s (80 k-points) on 4 vCPUs (AMD EPYC).", "Together these used 11 vCPU-hours.", "Its runs, timed or not, include those on the perfect crystal, but not any shared ones behind its element's energy."]}}